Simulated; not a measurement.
{"formula": "C2H8B2F6LiNO", "space_group": "Cmcm", "property": "lattice thermal conductivity", "of": {"temperature_K": 600}, "method": {"name": "the phonons' Boltzmann equation with three-phonon, four-phonon and isotope scattering, and wave-like tunnelling between branches, on forces from r²SCAN+rVV10", "program": "The DFT code, phono3py 4.13 and FourPhonon 1.3, with our own scripts for the force constants", "known_error": "In our tests near 300 K, some in PBEsol, crystals that were too anharmonic for this method or had imaginary modes came out at 0.3 to 4 times the measured value."}, "notes": ["An element's sites are numbered in the order in which the structure lists them.", "Wavevectors q are in the reciprocal axes of the conventional cell. After ≡ comes the shortest equivalent one.", "The remaining notes are on the crystal's structure and ground state.", "The gap in r²SCAN+rVV10 is typically 20 to 30% too narrow, by our tests."], "caution": "Some of these results are doubtful; see the notes after them.", "values": {"conductivity_W_per_m_K": null}, "structure": {"cell": {"a": 8.963, "b": 11.374, "c": 7.402}, "sites": [["Li", "4a", 0, 0, 0], ["B", "8g", 0.1478, 0.1831, 0.25], ["C", "8f", 0, 0.3382, 0.087], ["O", "4c", 0, 0.9167, 0.25], ["N", "4c", 0, 0.2607, 0.25], ["H", "8f", 0, 0.2845, 0.5342], ["H", "8g", 0.0859, 0.8648, 0.25], ["H", "16h", 0.0998, 0.3928, 0.0886], ["F", "8g", 0.2286, 0.7571, 0.25], ["F", "16h", 0.1508, 0.1126, 0.0953]], "relaxed_in": "r²SCAN+rVV10", "starting_structure": "a measured one from the Crystallography Open Database"}, "ground_state": {"method": "r²SCAN+rVV10", "program": "dft", "energy_above_hull_meV_per_atom": 86, "magnetic_order": "none"}, "notes_on_the_results": {"notes": ["The conductivity isn't settled, since the calculation gives its phonons a mean width of 52.1% of their frequencies, counting none as over 100%, which is too wide for the method, whose limit is 8%. That width may be the method's error, since the crystal has stiff bonds, with phonons up to 3709 cm⁻¹, and where such bonds swing, as in a molecular ion, this method can overstate four-phonon scattering. Without four-phonon scattering, whose calculated rates are unsure once they are so high, the mean width would be 5.5%. The fitted force constants give no imaginary phonon.", "Much of the heat would pass by tunnelling between modes, which this method overestimates in a crystal of weakly bound layers, chains or molecules. The solution itself came to 2.79 W/(m K), as a mean over directions. That and the figures below may be far off, and count as no values. In our tests, crystals that were too anharmonic mostly came out at 0.4 to 0.9 times their measured conductivities, but CuI at 4 times. The force constants were fitted to the forces in 36 randomly displaced supercells, with Born charges found by perturbation theory with r²SCAN.", "By direction, the solution came to 3.39 W/(m K) along a, 2.71 along b and 2.28 along c. The lowest isn't settled, since much of it is tunnelling between modes, which this method overestimates across weakly bound layers or chains. The middle principal value, 2.71, may be too high, since 98% of it is tunnelling between modes, which this method overestimates across weakly bound chains or molecules.", "The heat capacity is 3.18 MJ/(m³ K). In displacements as large as classical thermal motion's, the cubic forces are 19% of the harmonic ones. The strongest bonds set that figure, which says little of a loosely held atom. Over all the modes, most of which carry little heat, the phonons' widths are on average 52.1% of their frequencies, and would be 5.5% without four-phonon scattering. Four-phonon collisions make 53% of the scattering of those that carry the heat.", "Half of the heat is carried by phonons below 45 cm⁻¹, and nine tenths below 408, in a spectrum that reaches 3709 and whose widest gap runs from 1654 to 3059. Half is carried by free paths of over 1.9 nm, in modes that hold 0.36% of the heat capacity. Half is carried by phonons that are faster than 2.1 km/s, and half by those that live longer than 0.75 ps. These medians follow whichever modes still carry the heat, so more scattering can raise them.", "By frequency, in steps of 100 cm⁻¹ from zero, the shares of the heat are 80, 3, 1, 6, 3, 0, 2, 0, 0 and 1%, with 4% above 1000. By branch, counted from the lowest at each wavevector, the first 6 carry 19, 25, 31, 2, 0 and 1%, and the other 120 together 22%.", "These are the 8 modes with the largest shares of the heat on this mesh of 90 wavevectors, each with its number of equivalent wavevectors, its frequency, speed and lifetime, and their joint share: branch 3 at q = (0, 1/3, 0), ×2, 36 cm⁻¹, 3.4 km/s, 2.0 ps, 11.3%; branch 3 at q = (1/3, 0, 0), ×2, 49 cm⁻¹, 3.0 km/s, 1.4 ps, 8.3%; branch 1 at q = (1/3, 1/3, 1/5), ×8, 31 cm⁻¹, 1.7 km/s, 1.3 ps, 7.2%; branch 2 at q = (0, 0, 1/5), ×2, 24 cm⁻¹, 2.5 km/s, 1.8 ps, 5.2%; branch 3 at q = (0, 0, 1/5), ×2, 39 cm⁻¹, 3.7 km/s, 0.74 ps, 4.7%; branch 1 at q = (1/3, 0, 0), ×2, 30 cm⁻¹, 2.4 km/s, 1.1 ps, 4.0%; branch 1 at q = (1/3, 0, 1/5), ×4, 38 cm⁻¹, 2.0 km/s, 0.72 ps, 3.1%; branch 2 at q = (0, 2/3, 0), ×2, 49 cm⁻¹, 2.1 km/s, 1.8 ps, 2.9%. The modes nearest Γ also stand for the longer waves that the mesh misses, so their shares, and those of the lowest frequencies, depend on the mesh. The four-phonon rates are sampled at random, so the lifetime and share of a mode that is scattered mostly that way can be far off.", "It would be 11% higher without four-phonon scattering, the same with one isotope of each element, and the same by relaxation times. Tunnelling between modes gives 97% of it, or 2.7 W/(m K), which is left out of the shares of the heat above. In grains of 100 nm, whose walls scatter every phonon, it is 2.79 W/(m K), or 100% as much. That includes 2.7 W/(m K) of tunnelling, which was calculated again with the walls' scattering added to the modes' widths. Of the heat in those grains, tunnelling aside, half is carried below 45 cm⁻¹ and nine tenths below 409, and the lowest three branches carry 73%. Tunnelling isn't calculated again for the mean values without four-phonon scattering and with one isotope of each element, but is held at 2.7 W/(m K).", "By the fitted force constants, the lowest optical mode at Γ is 55 cm⁻¹, with 68% of its kinetic energy on F (42% on F1 and 26% on F2) and 10% on C; and the lowest mode of the waves that double the cell, at the zone-boundary point q = (1, 0, 0) ≡ (0, 1, 0), is 16 cm⁻¹, with 54% of its kinetic energy on F (36% on F1 and 19% on F2) and 21% on C. Under 40 cm⁻¹ the fit can be off by tens of cm⁻¹, and can hide a weak instability. A mode can be low because its atoms are heavy, so these shares needn't show which atom is held most loosely.", "At 600 K its phonons are strongly damped. Heat then also shifts their frequencies, which is left out, and can change the value by a third or more. The widths and the four-phonon share may be too high, and the conductivity too low, since the crystal has stiff bonds, with phonons up to 3709 cm⁻¹, and where such bonds swing, as in a molecular ion, this method can overstate four-phonon scattering. Hydrogen's zero-point motion is large, and its effect on the force constants is left out. In our test, r²SCAN gave LiH 1.5 times its measured conductivity, and NaH 3 times a pressed pellet's.", "In its harmonic spectrum, by frozen waves, a mode at Γ or on the zone's boundary is too soft, beside the calculation's noise, to be sure of its frequency or that it's real."]}, "run_times": {"this_property": ["Drawing of randomly displaced supercells: 4 s on 4 vCPUs (AMD EPYC).", "r²SCAN+rVV10 single point, 40 runs: from 7 s (126 atoms, 4 k-points) to 35 s (210 atoms, 2×2×2 k-mesh) on 16 vCPUs, summing to 10 min.", "r²SCAN DFPT permittivity and Born charges with their ground state (42 atoms, 36 k-points, further k-points of its own for the field's response): 14 s on 16 vCPUs (AMD EPYC).", "phono3py and FourPhonon, phonon Boltzmann transport with three-phonon scattering and randomly sampled four-phonon processes, after a fit of force constants to given forces (42 atoms, 90 three-phonon q-points): 5.5 min on 16 vCPUs (AMD EPYC).", "Together these used 4.2 vCPU-hours."]}}